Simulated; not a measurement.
{"formula": "MnHf(AsO4)2", "space_group": "I-4m2", "property": "magnetocrystalline anisotropy and orbital moments", "method": {"name": "r²SCAN with spin–orbit coupling, by second variation with a local stand-in for r²SCAN's exchange–correlation kernel in the spins' response", "program": "dft", "known_error": "On insulators with first-row d³ or high-spin d⁵ ions in our tests, it missed the measured anisotropy by up to 0.35 meV per magnetic atom."}, "notes": ["Spin–orbit coupling is added to the collinear state by second variation. In r²SCAN the spin moments within atomic spheres are Mn ±4.27 μB. This calculation leaves out the U, so its moments and gap differ from the ground state's. Without spin–orbit coupling, and on a rough k-mesh, the gap is about 2.4 eV.", "With so heavy an element, second variation can be a third off a self-consistent result.", "The finest k-mesh has 256 points, with 156 empty bands and a smearing of 0.05 eV.", "The anisotropy is for 0 K, and includes the dipolar energy.", "The remaining notes are on the crystal's structure and ground state.", "In our tests on oxides of divalent Mn or Ni, the gap in r²SCAN with a U was mostly too narrow, by up to 1.8 eV.", "r²SCAN+U can choose the wrong magnetic order, or give one to a crystal that really has none."], "values": {"anisotropy_constant_MJ_per_m3": 0.026, "anisotropy_energy_meV_per_magnetic_atom": 0.023, "easy_axis": "[110]", "hard_axis": "[1 −1 0]", "direction_is_clear_of_the_known_error": false}, "structure": {"cell": {"a": 6.764, "c": 6.135}, "sites": [["Mn", "2a", 0, 0, 0], ["Hf", "2c", 0, 0.5, 0.25], ["As", "2b", 0, 0, 0.5], ["As", "2d", 0, 0.5, 0.75], ["O", "8i", 0.192, 0, 0.6741], ["O", "8i", 0.3174, 0, 0.0615]], "relaxed_in": "r²SCAN+U (U = 1.7 eV on Mn)", "starting_structure": "a calculated one from the Alexandria database"}, "ground_state": {"method": "r²SCAN+U", "program": "dft", "energy_above_hull_meV_per_atom": 6, "magnetic_order": "antiferromagnetic"}, "notes_on_the_results": {"notes": ["In the calculated order, spins are opposed in half of the Mn–Mn pairs at 5.68 Å and in none at 6.14 Å. The real crystal's pattern can be another.", "The easiest direction comes out as [110]. Spins along c cost 0.0226 meV per magnetic atom more, and along [1 −1 0], the hardest, 0.0519. The barrier between the first two is K = 0.0258 MJ/m³, to within about 0.0001 from the k-points and their smearing. K is less than semilocal functionals usually miss by in an insulator, so which direction is easier isn't settled. The order has less symmetry than the crystal, and this is for the domain whose spins are reversed by the shortest step along [1 −1 1] and kept by that along [111].", "In meV per magnetic atom, the energy along c less that along [110] is made of +0.0181 from spin–orbit coupling in second variation and +0.0045 from the dipolar fields of every atom's moment, an anion's too (without a sample's shape). Half the change in each element's spin–orbit energy is Mn +0.0187, Hf −0.0011, As +0.0060, O −0.0048. That splits what two elements cause together equally between them, and would add up to the first part if second order were exact.", "Orbital moments within atomic spheres are all under 0.002 μB."]}, "run_times": {"this_property": ["r²SCAN single point with force-theorem magnetic anisotropy (24 atoms, 32 k-points, spin-polarised): 2.6 min on 4 vCPUs (AMD EPYC).", "r²SCAN single point with force-theorem magnetic anisotropy (24 atoms, 32 k-points, 256-point k-mesh for the non-self-consistent bands, spin-polarised): 2.0 min on 16 vCPUs (AMD EPYC).", "pymatgen, Ewald sums of magnetic dipoles: 1 s on 4 vCPUs (AMD EPYC).", "Together these used 43 vCPU-minutes."]}}